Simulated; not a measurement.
{"formula": "CsAuSe3", "space_group": "C2/c", "property": "band gap's change with temperature", "method": {"name": "the non-adiabatic theory of Allen, Heine and Cardona, with r²SCAN's electrons and harmonic phonons from displaced atoms in a supercell", "program": "VASP 6.6.1, with our DFT code for the Born charges and the electronic permittivity; UPET 0.3.1 for the learned potentials; phonopy 4.13.0 to test the phonons; and our own scripts for the force constants, the longest polar waves and Fröhlich's estimate", "known_error": "In our tests on tetrahedral group IV, III–V and II–VI semiconductors, 12 slopes near 300 K were typically 12% off measurement, mostly too gentle, and 15 zero-point shifts 40% off (most against the values in Miglio et al., arXiv:2011.12765), mostly too large in size, but other crystals may err far more: in LiH the method missed nearly all of the gap's measured fall from 0 to 300 K."}, "notes": ["Each shift, and each change of the cell, is from the static crystal, whose atoms are at rest. A band edge's shift is positive upward in energy. The edges' wave vectors are the ground state's, and a real or warm crystal may order its valleys otherwise. Excitons, spin–orbit coupling and the phonons' anharmonicity are left out.", "The phonons were calculated in one supercell, of 80 atoms and with one wave vector for its electrons, and interpolated to a mesh of 12×12×12, with a correction for longer polar waves.", "A broadening of the levels by 20 meV leaves the polar phonons' part of the slope unsure by about 20%, and usually too steep.", "With Au, spin–orbit coupling can change an edge and its shift.", "The vibrations are calculated without rVV10, in the cell that was relaxed with it.", "Fröhlich's binding, αħω, is what the field of the polar phonons alone would give a carrier at its band edge, and is only for comparison. Its mass is the square of the mean of √m over directions and over the edge's bands, a polar phonon's energy from the edge.", "A band edge's k is in the reciprocal vectors of the cell that is given.", "The remaining notes are on the crystal's structure and ground state.", "The gap in r²SCAN+rVV10 is typically 20 to 30% too narrow, by our tests."], "caution": "Some of these results are doubtful; see the notes after them.", "structure": {"cell": {"a": 6.519, "b": 13.524, "c": 7.576, "beta": 111.72}, "sites": [["Cs", "4e", 0, 0.1518, 0.25], ["Au", "4e", 0, 0.4259, 0.25], ["Se", "4e", 0, 0.8035, 0.25], ["Se", "8f", 0.2181, 0.4133, 0.0526]], "relaxed_in": "r²SCAN+rVV10", "starting_structure": "a measured one from the Crystallography Open Database"}, "values": {"slope_at_300_K_meV_per_K": null, "zero_point_shift_meV": null, "shift_at_300_K_meV": null, "change_from_0_to_300_K_meV": null, "band_gap_at_300_K_in_r²SCAN+rVV10_eV": null, "by_vibrations_at_a_fixed_lattice": {"slope_at_300_K_meV_per_K": -0.59, "zero_point_shift_meV": -66, "shift_at_300_K_meV": -208}, "valence_edge_at_a_fixed_lattice": {"at": "a point near k = (0.4, 1, −0.37)", "slope_at_300_K_meV_per_K": 0.25, "zero_point_shift_meV": 29, "shift_at_300_K_meV": 90}, "conduction_edge_at_a_fixed_lattice": {"at": "the zone-boundary point k = (0, 1, 0)", "slope_at_300_K_meV_per_K": -0.34, "zero_point_shift_meV": -37, "shift_at_300_K_meV": -118}, "frohlich_coupling": {"hole": 1.3, "electron": 1.0}, "frohlich_binding_meV": {"hole": 12, "electron": 9}, "frohlich_mass_m_e": {"hole": 0.66, "electron": 0.37}, "mean_electronic_permittivity": 6.7, "mean_static_permittivity": 9.3, "mean_polar_phonon_meV": 9, "mean_phonon_meV": 13, "rms_displacement_along_one_axis_pm": {"Se": {"0 K": 5.1, "300 K": 16.4}, "Cs": {"0 K": 5.5, "300 K": 19.7}, "Au": {"0 K": 4.2, "300 K": 15.5}}}, "ground_state": {"method": "r²SCAN+rVV10", "program": "our DFT code", "energy_above_hull_meV_per_atom": 7, "band_gap_eV": 1.24, "band_gap_with_spin_orbit_eV": 1.21, "magnetic_order": "none"}, "notes_on_the_results": {"notes": ["The thermal expansion is left out, since in the learned potential PET-OMAD, which relaxes the structure in place of DFT, some modes change so steeply with strain that the approximation fails by 300 K, as it does near a soft mode or in a very anharmonic crystal.", "Taken at face value it gives a mean linear coefficient of 28.8 × 10⁻⁶/K.", "Without the expansion there are no totals, and the values at a fixed lattice aren't those of a real crystal.", "Halving that mesh moves the shifts at 0 and 300 K by 14 and 1 meV, and the slope by 0.06 meV/K.", "The valence edge's shift was taken 0.06 Å⁻¹ from it, at the nearest point that the sums' meshes hold, which makes it less sure.", "A few long sound waves come out imaginary or next to zero from the interpolation, and the imaginary ones are left out.", "Cs moves so far that anharmonicity, which is left out, probably matters at 300 K.", "In VASP's runs for the vibrations, the gap between the wave vectors of the ground state's edges is 1.27 eV before any shift."]}, "run_times": {"this_property": ["Our DFT code, r²SCAN single point (10 atoms, 80 k-points): 13 s on 4 vCPUs (AMD EPYC).", "Our DFT code, r²SCAN DFPT permittivity and Born charges with their ground state (10 atoms, 80 k-points, further k-points of its own for the field's response): 64 s on 16 vCPUs (AMD EPYC).", "The learned potential PET-OMAD, relaxation, and quasi-harmonic phonons in supercells (10-atom unit cell): 2.1 min on 4 vCPUs (AMD EPYC).", "Our DFT code, r²SCAN+rVV10 single point with band energies (10 atoms, 36 k-points, bands at 1 k-point): 8 s on 4 vCPUs (Intel Xeon)."]}}